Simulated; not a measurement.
{"formula": "MgSe", "space_group": "F-43m", "property": "point defect", "of": {"defect": "Se vacancy"}, "method": {"name": "HSE06 supercell at one k-point, with the atoms held where r²SCAN+rVV10 left them after a search in PBEsol, and corrected for its size", "program": "VASP 6.6.1, with our DFT code for the band gap and the permittivities, and pydefect 0.10.1 for the correction", "known_error": "Seven anion vacancies' levels were 0.5 eV from measured ones on average."}, "notes": ["Charges from +2 to −2 were calculated, in a supercell of 54 atoms whose images lie 12.6 Å apart. There, at one mean-value k-point, away from Γ, VASP relaxed 13 defect structures with PBEsol, and then, with r²SCAN+rVV10, the best at each charge that the defect held. A relaxation stops, often at its first step in the second functional, once it is predicted to gain under 4 meV more in the first or 8 meV in the second, and that gain is counted. One that runs out of steps may have up to 50 meV left. The size correction (after Kumagai and Oba) uses a static permittivity of 6.6.", "The remaining notes are on the crystal's structure and ground state.", "The gap in r²SCAN+rVV10 is typically 20 to 30% too narrow, by our tests."], "caution": "Some of these results are doubtful; see the notes after them.", "values": {"host_band_gap_eV": 3.67, "stable_charges": [2, 0], "further_charges_may_be_stable": true, "transition_levels": [{"charges": "+2/0", "above_valence_band_eV": 2.04, "below_conduction_band_eV": 1.63}]}, "structure": {"cell": {"a": 5.928}, "sites": [["Mg", "4a", 0, 0, 0], ["Se", "4c", 0.25, 0.25, 0.25]], "relaxed_in": "r²SCAN+rVV10", "starting_structure": "a calculated one from the Open Quantum Materials Database"}, "ground_state": {"method": "r²SCAN+rVV10", "program": "our DFT code", "energy_above_hull_meV_per_atom": 24, "magnetic_order": "none"}, "notes_on_the_results": {"notes": ["VASP then ran HSE06 on four of the defect's structures and on the perfect cell, with the atoms held. Those are the states that were stable in r²SCAN or might become so, and the hybrid hasn't tested any other charge. The valence-band top is the perfect cell's highest level, moved by r²SCAN's step from its k-point to the true top, and the gap of 3.7 eV is HSE06's by our DFT code.", "As the Fermi level rises through the gap, the defect's charge goes from +2 to 0. (+2/0) lies 2.04 eV above the valence-band top and 1.63 eV below the conduction-band bottom. It takes more than one electron at once, but there the charge +1 lies 0.06 eV higher, so near that a negative U isn't shown. No negative state was found to be stable in the gap (though the crossing (0/−1) lies only 0.20 eV inside the conduction band).", "Counting from the valence-band top, the study from r²SCAN+rVV10's energies, in the same gap, has (+2/+1) at 1.92 eV; (+1/0) at 1.98 eV.", "At a charge of +2, its 4 nearest Mg (at first 2.57 Å away) move about 0.65 Å outwards. At a charge of 0, its 4 nearest Mg (at first 2.57 Å away) move about 0.25 Å inwards.", "HSE06 often makes so wide a gap too narrow, by a few tenths of an eV or, in the widest, by over 2 eV, so levels may lie further from one edge or both than is given, and one just inside the true gap may be missed.", "The remaining notes are on the crystal's structure and ground state.", "The crystal lies 24 meV per atom above another structure of this formula, a measured one (COD 9008673) in space group Fm-3m."]}, "run_times": {"this_property": ["Our DFT code, r²SCAN single point, 2 runs (2 atoms): 3 s (9×9×9 k-mesh) and 4 s (6×6×6 k-mesh) on 4 vCPUs (AMD EPYC).", "Our DFT code, r²SCAN single point with band energies, 2 runs (2 atoms, 6×6×6 k-mesh): 3 s (bands at 45 k-points) and 5 s (bands at 2 k-points) on 4 vCPUs (AMD EPYC).", "Our DFT code, HSE06 single point with band energies (2 atoms, 5×5×5 k-mesh, bands at 2 k-points): 7 s on 16 vCPUs (AMD EPYC).", "Our DFT code, r²SCAN single point with band energies (2 atoms, 7×7×7 k-mesh, bands at 4 k-points): 3 s on 4 vCPUs (Intel Xeon 6975P-C).", "Our DFT code, r²SCAN DFPT Γ-point phonons, permittivity and Born charges with their ground state (2 atoms, 6×6×6 k-mesh, further k-points of its own for the field's response): 8 s on 4 vCPUs (Intel Xeon Platinum 8488C).", "pydefect, finite-size charge corrections, 17 runs: 2 to 4 s each on 4 vCPUs (AMD EPYC), summing to 44 s.", "Its runs, timed or not, include those on the perfect crystal, and the semilocal search for the defect's structures."]}}